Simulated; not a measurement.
{"formula": "DyPSe3S", "space_group": "P-1", "property": "point defect", "of": {"defect": "Mg on Dy's site"}, "method": {"name": "DD-RSH-CAM supercell at one k-point, with the atoms held where r²SCAN+rVV10 left them after a search in PBEsol, and corrected for its size", "program": "VASP 6.6.1, with our DFT code for the band gap and the permittivities, and pydefect 0.10.1 for the correction", "known_error": "Four deep acceptors' levels were 0.4 to 1.2 eV deeper than measured."}, "notes": ["Charges from +3 to −1 were calculated, in a supercell of 48 atoms whose images lie 11.0 Å apart. There, at one mean-value k-point, away from Γ, VASP relaxed 18 defect structures with PBEsol, and then, with r²SCAN+rVV10, the best at each charge that the defect held. A relaxation stops, often at its first step in the second functional, once it is predicted to gain under 4 meV more in the first or 8 meV in the second, and that gain is counted. One that runs out of steps may have up to 50 meV left. The size correction (after Kumagai and Oba) uses a static permittivity of 5.5 to 10.9 by axis.", "This Mg has no valence electron left to give once the defect's charge is −1, so at +3 the further holes are on the host's atoms. Only the nearest neighbours are listed, so longer bonds may be left out.", "The remaining notes are on the crystal's structure and ground state.", "Dy is calculated as trivalent, with its 4f electrons held in the core, so their moment and levels are left out. Its PAW file is pslibrary's, regenerated with an added f projector that was set by agreement with VASP.", "The gap in r²SCAN+rVV10 is typically 20 to 30% too narrow, by our tests."], "caution": "Some of these results are doubtful; see the notes after them.", "values": {"host_band_gap_eV": 2.55, "stable_charges": null, "transition_levels": [{"charges": "+3/0", "above_valence_band_eV": null, "below_conduction_band_eV": null}, {"charges": "0/-1", "above_valence_band_eV": 0.92, "below_conduction_band_eV": 1.63}]}, "structure": {"cell": {"a": 6.641, "b": 6.8, "c": 7.163, "alpha": 84.93, "beta": 88.43, "gamma": 80.18}, "sites": [["Dy", "2i", 0.2116, 0.1968, 0.0656], ["P", "2i", 0.3076, 0.7705, 0.7989], ["Se", "2i", 0.0737, 0.0423, 0.7344], ["Se", "2i", 0.1222, 0.5321, 0.7683], ["Se", "2i", 0.4267, 0.2612, 0.3841], ["S", "2i", 0.3951, 0.7777, 0.073]], "relaxed_in": "r²SCAN+rVV10", "starting_structure": "a calculated one from the Open Quantum Materials Database"}, "ground_state": {"method": "r²SCAN+rVV10", "program": "our DFT code", "energy_above_hull_meV_per_atom": 12, "magnetic_order_without_4f_moments": "none"}, "notes_on_the_results": {"notes": ["VASP then ran DD-RSH-CAM on four of the defect's structures and on the perfect cell, with the atoms held. Those are the states that were stable in r²SCAN or might become so, and the hybrid hasn't tested any other charge. The valence-band top is the perfect cell's highest level, moved by r²SCAN's step from its k-point to the true top, and the gap of 2.5 eV is DD-RSH-CAM's by our DFT code. The 4f electrons of Dy are held in the core, so any band edge, level or trapping that they would bring is left out. DD-RSH-CAM's share of exact exchange falls from 100% at short range to 17% at long range, which is the inverse of the crystal's electronic permittivity, and is half way between at 0.4 Å.", "As the Fermi level rises through the gap, the defect's charge seems to go from +3 to 0, then −1. (+3/0) isn't settled: at a charge of +2, no state was found that holds its electron, but with a calculated band mass of 0.69 free-electron masses that would be bound too tightly for a hydrogen-like model. The charge of 0 may not be stable at all, since the state at a charge of +1 may lie lower. (0/−1) lies 0.92 eV above the valence-band top and 1.63 eV below the conduction-band bottom.", "Counting from the valence-band top, the study from r²SCAN+rVV10's energies, in HSE06's gap of 2.1 eV, has (0/−1) at 0.85 eV. That puts (0/−1) 1.27 eV below HSE06's conduction-band bottom. That study's energy at a charge of 0 isn't plain r²SCAN's, whose self-interaction tends to spread a carrier. The trapped hole's energy is taken from its orbital, as calculated in the same structure without that carrier.", "At a charge of −1, it has 5 Se at 2.62 to 3.06 Å, 2 S at 2.79 to 2.91 Å and 1 P at 3.30 Å, where Dy had 2 S at 2.80 to 2.90 Å, 5 Se at 2.83 to 2.97 Å and 1 P at 3.41 Å. At a charge of 0, with one unpaired electron and 77% of the atoms' spin on two Se, it has 2 S at 2.58 to 2.65 Å, 4 Se at 2.64 to 2.86 Å and 1 P at 3.17 Å, where Dy had 2 S at 2.80 to 2.90 Å, 5 Se at 2.83 to 2.97 Å and 1 P at 3.41 Å (of which 1 Se is now 3.72 Å away), and lies 0.5 Å off the site, and one Se atom has moved 0.7 Å towards the defect's site. At a charge of +3, it has 2 S at 2.60 to 2.76 Å, 4 Se at 2.67 to 3.00 Å and 1 P at 3.50 Å, where Dy had 2 S at 2.80 to 2.90 Å, 5 Se at 2.83 to 2.97 Å and 1 P at 3.41 Å (of which 1 Se is now 4.07 Å away), and lies 0.6 Å off the site, and 6 Se atoms have moved 0.6 to 0.7 Å off their sites, and two Se have formed a bond of 2.43 Å.", "With self-interaction taken out, the study in r²SCAN traps a hole 0.85 eV from the valence-band top, at a charge of 0. Methods can differ by half an eV or more on such a carrier, even on one structure.", "At a charge of +3 at least one starting structure didn't settle, or rearranged the whole cell, and is left out.", "These further numbers aren't settled. By DD-RSH-CAM's own states, at +3, 0 and −1, (+3/0) lies 0.26 eV above the valence-band top.", "No starting structure put a second hole into the first one's distortion, so a state with two may lie lower than any here, which would deepen its level or add one."]}, "run_times": {"this_property": ["Our DFT code, r²SCAN DFPT permittivity and Born charges with their ground state (12 atoms, 48 k-points, 576-point k-mesh for the field's response in a reduced basis): 4.0 min on 16 vCPUs (AMD EPYC).", "Our DFT code, RPA@r²SCAN dielectric matrix at one q-point with its ground state (12 atoms, 2 k-points, 1,324 empty bands, 150 eV screening cutoff): 17 s on 16 vCPUs (AMD EPYC).", "Our DFT code, DD-RSH-CAM single point (12 atoms, 36 k-points): 3.5 min on 16 vCPUs (Intel Xeon).", "Our DFT code, DD-RSH-CAM's screened stand-in single point with band energies (12 atoms, 36 k-points, bands at 5 k-points): 3.1 min on 16 vCPUs (AMD EPYC).", "Our DFT code, r²SCAN single point (12 atoms, 36 k-points): 14 s on 4 vCPUs (Intel Xeon).", "Our DFT code, r²SCAN single point (12 atoms, 140 k-points): 19 s on 16 vCPUs (Intel Xeon).", "Our DFT code, r²SCAN single point with band energies, 2 runs (12 atoms, 36 k-points): 10 s (bands at 66 k-points) and 12 s (bands at 126 k-points) on 16 vCPUs (AMD EPYC).", "Our DFT code, r²SCAN single point with band energies, 2 runs (12 atoms): 24 s (36 k-points, bands at 15 k-points) and 33 s (60 k-points, bands at 4 k-points) on 4 vCPUs (Intel Xeon).", "Our DFT code, HSE06 single point with band energies (12 atoms, 36 k-points, bands at 5 k-points): 3.9 min on 16 vCPUs (AMD EPYC).", "Our DFT code, r²SCAN DFPT Γ-point phonons, permittivity and Born charges with their ground state (12 atoms, 48 k-points, 576-point k-mesh for the field's response in a reduced basis): 11 min on 16 vCPUs (AMD EPYC).", "pydefect, finite-size charge corrections, 30 runs: 2 to 6 s each on 4 vCPUs, summing to 1.8 min.", "Its runs, timed or not, include those on the perfect crystal, and the semilocal search for the defect's structures."]}}